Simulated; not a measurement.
{"formula": "Pb3O5", "space_group": "Cmce", "property": "band gap", "method": {"name": "HSE06, without phonons or spin–orbit coupling, but for the values that name the coupling", "program": "dft", "known_error": "In our tests on 150 semiconductors to which it gave 1 to 4 eV, HSE06 missed the measured gap by 0.3 eV on average, and was up to about 1 eV too narrow in ionic ones."}, "notes": ["The change that spin–orbit coupling makes to the gap is from HSE06 made self-consistent with it."], "structure": {"cell": {"a": 7.918, "b": 22.61, "c": 10.901}, "sites": [["Pb", "4a", 0, 0, 0], ["Pb", "4b", 0.5, 0, 0], ["Pb", "8e", 0.25, 0.0806, 0.25], ["Pb", "8e", 0.25, 0.2626, 0.25], ["Pb", "8e", 0.25, 0.4202, 0.25], ["Pb", "8f", 0, 0.1651, 0.0007], ["Pb", "8f", 0, 0.1739, 0.5072], ["O", "8f", 0, 0.0756, 0.1054], ["O", "8f", 0, 0.0754, 0.8361], ["O", "8f", 0, 0.0883, 0.4254], ["O", "8f", 0, 0.2434, 0.6692], ["O", "16g", 0.2029, 0.2015, 0.3931], ["O", "16g", 0.2153, 0.0085, 0.6233], ["O", "16g", 0.2236, 0.1547, 0.6255]], "relaxed_in": "r²SCAN", "starting_structure": "a calculated one from the Materials Project"}, "values": {"band_gap_eV": 1.93, "gap_type": "direct", "valence_top_at": "Γ", "conduction_bottom_at": "Γ", "least_direct_gap_eV": 1.93, "band_gap_with_spin_orbit_eV": 1.96, "least_direct_gap_with_spin_orbit_eV": 1.96}, "ground_state": {"method": "r²SCAN", "program": "dft", "energy_above_hull_meV_per_atom": 53, "band_gap_eV": 1.29, "band_gap_with_spin_orbit_eV": 1.31, "magnetic_order": "none"}, "run_times": {"this_property": ["HSE06 single point with band energies, 2 runs (64 atoms, 6 k-points): 38 s (bands at 1 k-point) and 47 s (bands at 4 k-points) on 32 vCPUs (AMD EPYC).", "HSE06+SOC single point with band energies (64 atoms, 6 k-points, bands at 1 k-point): 4.1 min on 32 vCPUs (AMD EPYC).", "Together these used 2.9 vCPU-hours."]}}